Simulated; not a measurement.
{"title": "HF splitting its H–F bond, from starts over HfF and O, on bare monoclinic HfO₂(001) (after 1 HF)", "sort": "a cation's further halogenation", "process": "chemical etching, by neutral molecules or atoms in a vacuum, with no ions, light or solvent", "equation": "*HfF + HF(g) → *HfF–F + H (on 1 O), where F99 is shared with Hf82", "notation": "A star marks an atom that is bound to the rest of the solid, a dot a dangling bond, and (g) one molecule or atom in the gas. A cation is written with every halogen that touches it, shared ones included, and without its other anions, so that isn't its valence.", "surface": "bare monoclinic HfO₂(001). The surface had already been through *Hf + *O + HF(g) → *Hf–F + *O–H. Each earlier step gave the lowest such product that a search found, whatever its barrier.", "molecules": ["HF, hydrogen fluoride"], "series": [{"series": "A molecule parts over two of the surface's atoms (the etchant: HF; the proton's relay: none; the earlier steps: 1 × HF on one cation; the atoms to which its halves are drawn: a cation and O)", "what_changes": "the surface and its site", "here": "bare monoclinic HfO₂(001); Hf and O"}, {"series": "A molecule parts over two of the surface's atoms (the etchant: HF; the proton's relay: none; the surface: bare monoclinic HfO₂(001); the atoms to which its halves are drawn: Hf and O; the earlier steps' gas: HF)", "what_changes": "the number of earlier steps on that atom", "here": "1"}, {"series": "A molecule parts over two of the surface's atoms (the etchant: HX; the proton's relay: none; the surface: bare monoclinic HfO₂(001); the earlier steps: 1 × HX on one Hf; the atoms to which its halves are drawn: Hf and O)", "what_changes": "the halogen X", "here": "F"}], "method": {"slab": "The slab was cut from the bulk crystal, with 4 trilayers, of which the lowest is held. Its back is bare and relaxed. For this record DFT relaxed all but the 24 held atoms of the slab's 98 (Hf₃₂HO₆₄F), in a periodic cell of 10.18 by 10.37 Å at 90° (1.06 nm²) that is 27.5 Å high.", "dft": "Plane-wave PAW DFT, with a cutoff of 570 eV (around which the plane waves fade out), the Γ point alone, Gaussian smearing of 0.01 eV and a dipole correction. Each gas is one molecule in a box, at the same cutoff. Structures were converged on r²SCAN+rVV10's own forces, to 0.03 eV/Å unless a doubt says otherwise, by our optimiser, in which a learned potential only chooses the next point. Each energy is then a single point with a search for lower electronic states, magnetic ones included. The values in HSE06-D3(BJ), rev-vdW-DF2, RPBE and ωB97M-V are such single points on r²SCAN+rVV10's structures, and not those methods' own minima or saddles. RPBE has no dispersion term, so can put a state that dispersion binds, as it does a large adsorbed molecule, far too high.", "search": "Paths were searched with the potential PET-MAD (PET-MAD-S 1.6, learned from r²SCAN without spin), with D3(BJ) added. From 6 choices of reacting atoms it relaxed 112 poses with the bonds half made, tried to climb from 17 of them to saddles, and drove the bonds from 10 other starts, and found 9 paths, repeats included. The choices were of these sorts: over two bonded atoms; over two atoms that aren't bonded. One of the lowest paths was then tried in DFT. A lower path, or another reaction altogether, may exist. Any barrier between the gas and the path's start wasn't searched for in DFT. Beside those counts, a second search from 38 new starts, with another learned potential, offered DFT no further path. DFT also relaxed an adsorbed form that an earlier search had met on this surface, for this step or another. That gave the adsorbed complex.", "zero_point_terms": "They are harmonic, from the vibrations of 11 atoms at and around the reacting bonds, with all the others held.", "warnings": "The optimiser's points go through the program's interface for dynamics, which can warn of a trajectory's energy whenever the search jumps to an unrelated structure. A real change of electronic state at a given structure shows against its single point, and is then listed as a doubt."}, "known_errors": ["This sort of step hasn't been checked against measurements. Where 17 saddles from the same search were set against experiments, mostly for small molecules on silicon and metals, r²SCAN+rVV10's energy from the gas was off by 0.38 eV on average (70% of their mean size), and too low in 16.", "In a random 44 steps with a whole barrier, a harder search from another seed moved that by a mean 0.04 eV (3%), and lowered no highest saddle by over 0.05 eV, but in two it found only a barrier 0.3 or 0.5 eV (5 or 48%) higher. Of eight with a partial or stray path, it lowered one by 1.05 eV (75% of those barriers' mean). Of 11 with no barrier, it gave a saddle in one. ", "Energies are electronic ones, extrapolated to no smearing, with no zero-point, thermal or entropy terms and no spin–orbit coupling. They hold for this slab and coverage, and the slab's size wasn't varied for this case.", "A surface that earlier steps prepared may not be in its lowest form. "], "reacting_bonds": {"mechanism_searched": "The molecule's F goes to Hf. Its H is drawn towards O, but may end elsewhere.", "site_and_mechanism": "over two atoms that aren't bonded", "bonds_to_form": ["Hf85–F99"], "bonds_to_break": ["F99–H100"], "pairs_that_the_search_drew_together": ["O90–H100"]}, "outcome": "No barrier was found along this path. DFT followed it downhill to the reacted state. It starts 0.17 eV below the reactants apart, with the gas's nearest atom 2.6 Å from one of the surface's. The gas can also stay whole, as the adsorbed complex, and the barrier from that is unknown.", "values": [{"quantity": "barrier from the path's start to its end", "definition": "No saddle was found, in r²SCAN+rVV10. The other methods didn't test that.", "eV": {"r²SCAN+rVV10": 0.0}}, {"quantity": "adsorption energy", "definition": "The energy of the adsorbed complex less that of the reactants apart. It's negative where the gas binds, before it reacts. Only places near the reacting sites were searched.", "eV": {"r²SCAN+rVV10": -0.88, "HSE06-D3(BJ)": -0.7, "rev-vdW-DF2": -0.68, "RPBE": -0.22, "ωB97M-V": -0.79}, "agreement": "The slab's 4 methods with dispersion agree on the sign, and span 0.20 eV, or 23% of r²SCAN+rVV10's value. RPBE, without dispersion, has the same sign as r²SCAN+rVV10.", "zero_point_term_to_add_eV": {"r²SCAN+rVV10": 0.08}}, {"quantity": "reaction energy", "definition": "The energy of the path's end less that of the reactants apart. It's negative where the step releases energy. The product is the minimum in which this path ends, and may not be the lowest.", "eV": {"r²SCAN+rVV10": -2.65, "HSE06-D3(BJ)": -2.5, "rev-vdW-DF2": -2.29, "RPBE": -1.7, "ωB97M-V": -2.64}, "agreement": "The slab's 4 methods with dispersion agree on the sign, and span 0.36 eV, or 14% of r²SCAN+rVV10's value. RPBE, without dispersion, has the same sign as r²SCAN+rVV10.", "zero_point_term_to_add_eV": {"r²SCAN+rVV10": 0.12}}], "notes": ["A separate search over sites and conformers found no product of this equation alone that lies more than 0.05 eV below this path's."], "states": {"about": "All of these are r²SCAN+rVV10's, unless a key names another method. An atom's number is its place in the cell, and a bonded neighbour is any atom within about 1.3 times the sum of the covalent radii, which at a saddle can be a mere contact. Energies count from the surface before the step, with any arriving gas far away. Stiff vibrations are the harmonic ones above 1300 cm⁻¹, of the atoms around the reacting bonds alone. A slab's gap and edges are those of the whole thin slab at its k-points, surface states and underside included, so they aren't the material's own. Where a molecule has no bound empty level, its LUMO is a state of its box. The dipole is the whole cell's, and is positive where its positive end is on top.", "in_order": [{"state": "the surface before the step", "is": "a minimum", "bonded_neighbours_Å": {"Hf85": "O93 1.92, O77 1.96, O74 2.07, O69 2.21, F97 1.95", "O90": "Hf82 1.98, Hf87 2.10"}, "bader_charges_e": {"Hf85": 2.67, "O90": -1.32}, "gap_eV": {"r²SCAN+rVV10": 4.21, "HSE06-D3(BJ)": 5.3}, "band_edges_from_the_vacuum_eV": {"r²SCAN+rVV10": {"highest_filled": -7.58, "lowest_empty": -3.38}, "HSE06-D3(BJ)": {"highest_filled": -8.31, "lowest_empty": -3.01}}, "dipole_e_Å": -0.13}, {"state": "the arriving gas", "is": "a molecule of HF", "lengths_Å": {"F99–H100": 0.92}, "stiff_vibrations_per_cm": [4095], "bonded_neighbours_Å": {"F99": "H100 0.92", "H100": "F99 0.92"}, "bader_charges_e": {"F99": -0.72, "H100": 0.72}, "homo_lumo_gap_eV": {"r²SCAN+rVV10": 9.73, "HSE06-D3(BJ)": 10.74}}, {"state": "the adsorbed complex", "is": "a minimum off the path, the lowest that was found with the gas whole, which may lie at another site", "energy_eV": -0.88, "lengths_Å": {"F99–H100": 1.0, "F99–Hf84": 2.32, "H100–F97": 1.37}, "stiff_vibrations_per_cm": [2677], "bonded_neighbours_Å": {"Hf84": "O96 1.98, O78 2.05, O92 2.10, O72 2.17, O76 2.17, O68 2.31, F99 2.32", "F97": "Hf85 2.02", "F99": "H100 1.00, Hf84 2.32", "H100": "F99 1.00"}, "bader_charges_e": {"Hf84": 2.74, "F97": -0.77, "F99": -0.78, "H100": 0.76, "sum over the atoms from the gas": -0.02}, "gap_eV": {"r²SCAN+rVV10": 4.22, "HSE06-D3(BJ)": 5.32}, "dipole_e_Å": 0.0, "other_bonds_since_the_reactants": "Hf84–F99 formed"}, {"state": "the path's start", "is": "no minimum, but the point from which DFT's free relaxation began, as the potential's search placed it", "energy_eV": -0.17, "lengths_Å": {"Hf85–F99": 4.01, "F99–H100": 0.92, "O90–H100": 2.59}}, {"state": "the path's end", "is": "a minimum", "energy_eV": -2.65, "lengths_Å": {"Hf85–F99": 2.13, "F99–H100": 2.06, "O90–H100": 0.97}, "stiff_vibrations_per_cm": [3744], "bonded_neighbours_Å": {"Hf85": "O93 1.93, O77 2.04, O74 2.15, O69 2.26, F97 1.96, F99 2.13", "O90": "H100 0.97, Hf87 2.18, Hf82 2.31", "F99": "Hf82 2.11, Hf85 2.13", "H100": "O90 0.97"}, "bader_charges_e": {"Hf85": 2.73, "O90": -1.3, "F99": -0.77, "H100": 0.59, "sum over the atoms from the gas": -0.18}, "gap_eV": {"r²SCAN+rVV10": 4.25, "HSE06-D3(BJ)": 5.36}, "dipole_e_Å": -0.12, "other_bonds_since_the_reactants": "Hf82–F99 formed"}]}, "structures": {"about": "Positions in Å of the reacting groups and the atoms that hold them, with the vacuum along +z. The minima and saddles are r²SCAN+rVV10's. The slab is periodic in its plane, so two bonded atoms may be printed a cell apart.", "the path's start": "O69 2.73 1.35 13.35; O74 3.13 -1.18 14.02; O77 5.11 1.58 14.36; Hf82 1.56 -2.32 14.84; Hf85 3.70 0.46 15.14; Hf87 8.88 0.21 15.09; O90 0.38 -0.95 15.66; O93 2.51 1.67 16.02; F97 4.75 -0.53 16.45; F99 1.89 -0.27 18.64; H100 1.23 -0.24 18.00", "the path's end": "O69 2.69 1.31 13.38; O74 3.26 -1.22 13.84; O77 5.06 1.57 14.34; Hf82 1.80 -2.45 14.81; Hf85 3.65 0.39 15.21; Hf87 8.73 0.27 15.04; O90 0.19 -1.02 15.67; O93 2.49 1.70 16.02; F97 5.01 -0.01 16.56; F99 2.63 -1.16 16.27; H100 0.63 -0.72 16.48"}, "run_times": ["search for the lowest product with the learned potential PET-MAD and D3(BJ), 2 runs (98 to 100 atoms): 241 to 378 s each on 16 vCPUs (AMD EPYC).", "r²SCAN+rVV10 relaxation, with the learned potential PET-MAD choosing the steps, 9 runs (96 to 100 atoms): 41 to 218 s each on 16 vCPUs (AMD EPYC, Intel Xeon, Intel Xeon 6975P-C, Intel Xeon Platinum 8488C).", "r²SCAN+rVV10 single point, with a search for lower electronic states, 11 runs (96 to 100 atoms): 59 to 321 s each on 16 vCPUs (AMD EPYC, Intel Xeon, Intel Xeon 6975P-C).", "r²SCAN+rVV10 relaxation of a molecule in the DFT code, with the learned potential PET-MAD choosing the steps (2 atoms): 11 s on 8 vCPUs (AMD EPYC).", "r²SCAN+rVV10 single point of a molecule in the DFT code, with a search for lower electronic states (2 atoms): 17 s on 8 vCPUs (AMD EPYC).", "relaxations with the learned potential PET-MAD and D3(BJ) (98 atoms): 327 s on 8 vCPUs (AMD EPYC).", "search for the step's paths with the learned potential PET-MAD and D3(BJ) (100 atoms): 3,149 s on 16 vCPUs (AMD EPYC).", "starts for a second search with the learned potential PET-MAD and D3(BJ) (100 atoms): 217 s on 8 vCPUs (Intel Xeon).", "searches for saddles and their ends with a learned potential, and not DFT (100 atoms): 22 s on one shared H100.", "r²SCAN+rVV10 search for saddles and their ends in the DFT code, with the learned potential PET-MAD choosing the steps (100 atoms): 268 s on 16 vCPUs (Intel Xeon).", "rev-vdW-DF2 single point of a molecule in the DFT code, with a search for lower electronic states (2 atoms): 9 s on 8 vCPUs (AMD EPYC).", "RPBE single point of a molecule in the DFT code, with a search for lower electronic states (2 atoms): 6 s on 8 vCPUs (AMD EPYC).", "HSE06-D3(BJ) single point of a molecule in the DFT code, with a search for lower electronic states (2 atoms): 12 s on 8 vCPUs (AMD EPYC).", "ωB97M-V single point of a molecule in the DFT code, with a search for lower electronic states (2 atoms): 30 s on 8 vCPUs (AMD EPYC).", "rev-vdW-DF2 single point, with a search for lower electronic states (98 atoms): 72 s on 16 vCPUs (AMD EPYC).", "RPBE single point, with a search for lower electronic states (98 atoms): 56 s on 16 vCPUs (Intel Xeon).", "HSE06-D3(BJ) single point, with a search for lower electronic states (98 atoms): 19 s on one H200.", "ωB97M-V single point, with a search for lower electronic states (98 atoms): 41 s on one H200.", "rev-vdW-DF2 single points on 2 structures in the DFT code, with a search for lower electronic states (100 atoms): 204 s on 16 vCPUs (AMD EPYC 9755).", "RPBE single points on 2 structures in the DFT code, with a search for lower electronic states (100 atoms): 173 s on 16 vCPUs (AMD EPYC 9755).", "HSE06-D3(BJ) single points on 2 structures in the DFT code, with a search for lower electronic states (100 atoms): 39 s on one H100.", "ωB97M-V single points on 2 structures in the DFT code, with a search for lower electronic states (100 atoms): 88 s on one H100.", "r²SCAN+rVV10 force constants by finite differences in the DFT code, 3 runs (98 to 100 atoms): 579 to 1,838 s each on 16 vCPUs (AMD EPYC, AMD EPYC 9755, Intel Xeon).", "r²SCAN+rVV10 force constants by finite differences in the DFT code (2 atoms): 25 s on 8 vCPUs (AMD EPYC)."]}